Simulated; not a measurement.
{"formula": "Rb5Zr2F13", "space_group": "C2/m", "property": "band gap", "method": {"name": "HSE06, without phonons or spin–orbit coupling, but for the values that name the coupling", "program": "dft"}, "notes": ["Coordinates of k are in the reciprocal axes of the conventional cell."], "values": {"band_gap_eV": 8.44, "gap_type": "indirect", "valence_top_at": "zone-boundary point k = (1, 0, −0.5)", "conduction_bottom_at": "Γ", "least_direct_gap_eV": 8.49, "least_direct_gap_at": "Γ", "band_gap_with_spin_orbit_eV": 8.44}, "structure": {"cell": {"a": 12.983, "b": 6.389, "c": 9.23, "beta": 97.83}, "sites": [["Rb", "2a", 0, 0, 0], ["Rb", "4i", 0.1529, 0, 0.4284], ["Rb", "4i", 0.2784, 0, 0.8403], ["Zr", "4i", 0.4271, 0, 0.2679], ["F", "2d", 0, 0.5, 0.5], ["F", "8j", 0.0465, 0.2922, 0.2559], ["F", "8j", 0.1309, 0.3053, 0.903], ["F", "8j", 0.1675, 0.2943, 0.6399]], "relaxed_in": "r²SCAN", "starting_structure": "a guess, made by putting other elements into another crystal's structure, and relaxing or resizing it with learned potentials"}, "ground_state": {"method": "r²SCAN", "program": "dft", "energy_above_hull_meV_per_atom": 0, "band_gap_eV": 7.02, "magnetic_order": "none"}, "notes_on_the_results": {"notes": ["Spin–orbit coupling doesn't change the gap in r²SCAN on this structure, and so is taken not to change HSE06's."], "on_the_method": {"known_error": "In our tests on 19 halides to which it gave over 6 eV, HSE06 was 2 eV narrower than the measured gap on average."}}, "run_times": {"this_property": ["HSE06 single point with band energies (20 atoms, 18 k-points, bands at 4 k-points): 13 s on 16 vCPUs (AMD EPYC).", "r²SCAN+SOC single point with band energies (20 atoms, 30 k-points, with a search for the band edges over many further k-points): 17 s on 16 vCPUs (AMD EPYC).", "Together these used 8.0 vCPU-minutes.", "Of these, the runs added for a study of the band edges with spin–orbit coupling (methods run: r²SCAN+SOC) used 4.5 vCPU-minutes.", "A calculation may also rest on runs that weren't added for it."]}}